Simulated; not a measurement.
{"formula": "Ba2Sr2Y2Cu6O13", "space_group": "Fmm2", "property": "orbital make-up of the electronic states", "method": {"name": "r²SCAN+U (U = 3 eV on Cu), with Löwdin's projections of the states", "program": "our DFT code", "known_error": "In our tests on eleven compounds of Cr to Ni, VASP's U, which acts on other orbitals than our DFT code's, gave the d states 1 to 9 points more of the valence edge, in one made the lowest empty state another band's, and moved the d states' centre up by up to 0.4 eV and the anion's p down by up to 0.6 in the five where those were compared, while another choice of orbitals often changes a share by 10 to 60% of itself."}, "notes": ["Our DFT code projects the states on free atoms' orbitals, made orthogonal by Löwdin's method, and our own script averages over energy, so counts and shares are approximate.", "A shell's centre is the mean energy of the middle 80% of its filled states, over all its element's atoms, and its marks are the means around their 10% and 90% points. Its count includes its share of the bonds, so a formally empty shell has one too.", "What a shell has below the lowest energy that is counted, as in the 2s bands of N, O and F, is left out, so its count can be short.", "Energies are from the valence-band top, and states are counted down to −12 eV, or −17 for Ba 5p. A shell may have gaps between its marks, so its centre is a mean and needn't be a level. Weight in a distant band can pull a mark far out, and the centre too.", "The U lowers the filled states of the shell that it acts on and raises the empty ones, so these figures depend on its size.", "The shares of the highest filled and the lowest empty state are means over any states that are degenerate with them. Those within 0.3 eV can differ, since a flatter band nearby can outweigh that state.", "The rest of the states lies in shells that aren't named, such as most elements' outer s, or in no orbital, as between the atoms. Most metals' empty p shells aren't projected on, so their neighbours' counts and shares take in part of that weight.", "The empty d shells of Ba and Sr are projected on for the shares, and not for the counts.", "The d shells of Ba, Sr and Y are wide enough to take in part of the neighbours' states, so their weight in the filled states can be too high.", "These states are calculated without spin–orbit coupling, which would split Ba 5p.", "The remaining notes are on the crystal's structure and ground state.", "In our tests on ten oxides and oxychlorides of divalent Cu, the gap in r²SCAN with a U missed measured ones by 0.4 eV on average, and was from 1.0 too narrow to 0.4 too wide.", "r²SCAN+U can choose the wrong magnetic order, or give one to a crystal that really has none."], "caution": "The crystal's structure or ground state is in some doubt; see the notes after the results.", "values": {"filled_shells": {"Ba 5p": {"electrons_per_atom": 5.9, "centre_eV": -11.34, "lower_mark_eV": -11.7, "upper_mark_eV": -10.3}, "Y 4d": {"electrons_per_atom": 1.2, "centre_eV": -3.4, "lower_mark_eV": -5.7, "upper_mark_eV": -1.6}, "Cu 3d": {"electrons_per_atom": 9.2, "centre_eV": -3.77, "lower_mark_eV": -5.5, "upper_mark_eV": -1.4}, "O 2p": {"electrons_per_atom": 5.2, "centre_eV": -2.59, "lower_mark_eV": -5.4, "upper_mark_eV": -0.8}}, "shares_within_0.3_eV_of_the_valence_band_top_percent": {"O 2p": 70, "Cu 3d": 25, "Y 4d": 1, "Sr 4d": 1, "the rest": 4}, "shares_within_0.3_eV_of_the_conduction_band_bottom_percent": {"Cu 3d": 44, "O 2p": 42, "Ba 5d": 3, "Sr 4d": 2, "the rest": 9}, "shares_of_the_highest_filled_state_percent": {"O 2p": 72, "Cu 3d": 24, "Y 4d": 1, "the rest": 3}, "shares_of_the_lowest_empty_state_percent": {"Cu 3d": 41, "O 2p": 40, "Ba 5d": 5, "Sr 4d": 4, "the rest": 10}}, "structure": {"cell": {"a": 7.6, "b": 7.775, "c": 23.211}, "sites": [["Ba", "8d", 0.2432, 0, 0], ["Sr", "8d", 0.2447, 0, 0.1943], ["Y", "8d", 0.2498, 0, 0.8434], ["Cu", "8c", 0, 0.2397, 0.0988], ["Cu", "8c", 0, 0.2481, 0.7716], ["Cu", "8c", 0, 0.2489, 0.4138], ["O", "4a", 0, 0, 0.1096], ["O", "4a", 0, 0, 0.2781], ["O", "4a", 0, 0, 0.404], ["O", "4a", 0, 0, 0.7844], ["O", "4a", 0, 0, 0.9074], ["O", "8b", 0.25, 0.25, 0.2815], ["O", "8b", 0.25, 0.25, 0.4047], ["O", "8c", 0, 0.211, 0.6749], ["O", "8c", 0, 0.2329, 0.5208]], "relaxed_in": "r²SCAN+U (U = 3 eV on Cu)", "starting_structure": "a calculated one from the Materials Project"}, "ground_state": {"method": "r²SCAN+U", "program": "our DFT code", "energy_above_hull_meV_per_atom": 36, "magnetic_order": "antiferromagnetic"}, "notes_on_the_results": {"notes": ["The highest energy at which Ba 5p holds most of the states is −10.84 eV, and the next band begins 3.80 eV above that.", "The remaining notes are on the crystal's structure and ground state.", "The electrons with a U may settle in several states, and this is the lowest that a search found in this cell."]}, "run_times": {"this_property": ["Our DFT code, r²SCAN+U single point with density of states, 2 runs (25 atoms, 5×5×5 k-mesh, 11×11×11 k-mesh for the density of states, spin-polarised): 7.4 to 10 min each on 16 vCPUs (AMD EPYC).", "Of these, the runs added for the analysis of the shells (methods run: r²SCAN+U) used 2.0 vCPU-hours.", "Of these, the runs added for the analysis of the band edges (methods run: r²SCAN+U) used 2.7 vCPU-hours.", "A calculation may also rest on runs that weren't added for it."]}}